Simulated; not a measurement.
{"formula": "Ca4SeS3", "space_group": "P2/c", "property": "Bader charges", "method": {"name": "r²SCAN, with Bader's analysis of the density", "program": "our DFT code", "known_error": "In our tests on over 100 crystals, our DFT code's and VASP's mean charges of an element differed by 0.01 e in the median, and by about 0.3 e at most, in perchlorates, where our DFT code's match a calculation with all the electrons."}, "notes": ["A Bader charge is not an oxidation state: in a salt it's usually smaller, and in an alloy it also counts how the atoms share the space.", "Our own script averages the atoms' charges, and gives any maximum of the density on a bond between two like atoms of a non-metal or metalloid to those atoms.", "The remaining notes are on the crystal's structure and ground state.", "The gap in r²SCAN is typically 20 to 30% too narrow, by our tests."], "structure": {"cell": {"a": 7.05, "b": 8.143, "c": 7.049, "beta": 109.48}, "sites": [["Ca", "4g", 0.2513, 0.121, 0.0043], ["Ca", "4g", 0.2573, 0.3709, 0.4987], ["Se", "2e", 0, 0.6257, 0.25], ["S", "2e", 0, 0.1239, 0.25], ["S", "2f", 0.5, 0.3738, 0.25], ["S", "2f", 0.5, 0.8761, 0.25]], "relaxed_in": "r²SCAN", "starting_structure": "a calculated one from the Alexandria database"}, "values": {"mean_charges_e": {"Ca": 1.52, "Se": -1.48, "S": -1.53}, "mean_basin_volumes_Å3": {"Ca": 13.4, "Se": 36.5, "S": 33.5}}, "ground_state": {"method": "r²SCAN", "program": "our DFT code", "energy_above_hull_meV_per_atom": 7, "magnetic_order": "none"}, "run_times": {"this_property": ["Our DFT code, r²SCAN single point with Bader charges (16 atoms, 120 k-points): 11 s on 16 vCPUs (AMD EPYC)."]}}